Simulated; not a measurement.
{"formula": "Sr3V2O7", "space_group": "I4/mmm", "property": "a calculation that gave no result", "of": {"calculation": "a core-hole calculation", "settings": {"element": "O", "functional": "hse06"}}, "method": {"name": "a core-hole calculation in HSE06, for the crystal as relaxed in r²SCAN+U (U = 1 eV on V)", "program": "dft"}, "notes": ["The remaining notes are on the crystal's structure and ground state.", "The measured crystal that matches it was made under high pressure, and may be only metastable at normal pressure.", "r²SCAN+U can choose the wrong magnetic order, or give one to a crystal that really has none.", "A U can give moments to a compound with one d electron that really has none, as it does the metal SrVO₃, and VO₂, whose ions really pair."], "caution": "The crystal's structure or ground state is in some doubt; see the notes after the results.", "structure": {"cell": {"a": 3.917, "c": 19.705}, "sites": [["Sr", "2a", 0, 0, 0], ["Sr", "4e", 0, 0, 0.1803], ["V", "4e", 0, 0, 0.4025], ["O", "2b", 0, 0, 0.5], ["O", "4e", 0, 0, 0.3083], ["O", "8g", 0, 0.5, 0.0953]], "relaxed_in": "r²SCAN+U (U = 1 eV on V)", "starting_structure": "a measured one from the Crystallography Open Database"}, "ground_state": {"method": "r²SCAN+U", "program": "dft", "energy_above_hull_meV_per_atom": 7, "magnetic_order": "antiferromagnetic", "kind_of_order_is_decided_in_this_method": false}, "notes_on_the_results": {"notes": ["The supercell needed more memory than a run is given here.", "The remaining notes are on the crystal's structure and ground state.", "The magnetic order is undecided, since a last start reached a state below the one that is given, and no other orders were tried there.", "Against the structure on which the magnetic orders were first compared, the lowest one's relaxation strains the crystal by up to 1.9% and shifts atoms by up to 0.07 Å.", "Relaxed from bonds that are long and short in turn from ion to ion, which the starting structure's symmetry forbids, the crystal reaches a state with parallel spins that lies 43 meV per V below the state that is given, with a gap of about 0.6 eV. That shifts atoms by up to 0.07 Å, and the gain includes any tilts or other moves that come with it. So it would distort, and the values are the undistorted crystal's."]}, "run_times": {"this_calculation": ["HSE06 single point (24 atoms, 32 k-points, spin-polarised): 17 min on 16 vCPUs (AMD EPYC).", "PBEsol+U DFPT permittivity and Born charges with their ground state (24 atoms, 160 k-points, 640-point k-mesh for the field's response in a reduced basis, spin-polarised): 7.4 min on 32 vCPUs (AMD EPYC).", "pydefect, image-charge correction: 1 s on 4 vCPUs (AMD EPYC).", "HSE06 ΔSCF core-level binding energy from a ground state and a core-hole run, out of memory (96 atoms, 8 k-points, spin-polarised): 40 s on 32 vCPUs (AMD EPYC).", "Together these used 8.8 vCPU-hours."]}}